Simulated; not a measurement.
{"fragment": "CH3C(CH2)N", "formula": "C3H5N", "face": "TaSi₂(10-12)", "about": "Part of a network of reactions for the thermal atomic layer deposition of TaSi2 on itself. The slab was cut from the crystal at rev-vdW-DF2's lattice (a = 4.800, c = 6.586 Å), and is 7.6 Å thick, with its lowest 52% of atoms held and Si outermost. In rev-vdW-DF2 it had the lowest surface energy of 24 endings of 6 low-index faces that aren't polar, each in its smallest cell, at chemical potentials midway between those of the film's equilibria with its two neighbouring solids. In rev-vdW-DF2's tests of this slab with Cl, CO and an adatom, a finer k-mesh than the energies' moved an energy of adsorption by up to 0.009 eV (0.6%), a wider cell (where the site was the same) by 0.01 eV (0.7%), and more held layers by 0.06 eV (3.8%), where the percentages are of those energies' mean size.", "method": "Plane-wave PAW DFT. rev-vdW-DF2 made the structures and vibrations, from starts that learned potentials proposed, and r²SCAN+rVV10, optB88-vdW and RPBE are single points on those structures. optB88-vdW is close kin to rev-vdW-DF2, so their agreement shows little, and RPBE has no dispersion, so it binds large fragments too weakly. A star marks what is adsorbed. Each fragment is alone in its cell on a clean face, where a film that grows is crowded and rough. Energies are electronic, with no zero-point energy unless they say so. The slab is Ta27Si60, with its lowest 45 atoms held, in a cell of 1.53 nm² by 25 Å, with a dipole correction. Its k-mesh is 2×2 shifted for structures and 3×3 shifted for energies, which are extrapolated from a Gaussian smearing of 0.2 eV. Each energy had a search for lower electronic states. rev-vdW-DF2's also tested for a magnet, and the other methods have spin only where it found one. Free molecules and solids were relaxed in rev-vdW-DF2 too, in cells and meshes of their own, and each method has one cutoff for them and the slab. Atoms count as bonded within 1.22 times the sum of their covalent radii plus 0.1 Å, and hollows of different stacking aren't told apart. Wavenumbers are with the slab held still, so by the reduced mass the stretch of a bond to one of its atoms is too low, by up to about half where that atom is much the lighter.", "search": "The learned potential PET-MAD relaxed 112 starts, which were made by docking it at random sites. It then tried 64 changes to the lowest. Another learned potential relaxed 144 more starts. DFT relaxed 4 of the proposed structures.", "known_errors": ["Against 9 binding energies of H, O and small molecules on Ru, Rh and Ir, derived from measurements, the mean absolute error was 0.33 eV (29% of the mean size) in rev-vdW-DF2, 0.49 (43%) in r²SCAN+rVV10, 0.33 (29%) in optB88-vdW and 0.29 (25%) in RPBE. In rev-vdW-DF2, all of them were too strong. RPBE's error is mostly that of NH₃ and two alkanes, which it binds too weakly or not at all. In rev-vdW-DF2, 7 differences between them of over 0.2 eV (0.61 on average) were 25% off, and 100% had the right sign. So rev-vdW-DF2 missed our pass mark (0.2 eV and 25%, with differences under 50% off and 85% right in sign). Trends between faces are barely tested. No measured case had a halogen, a precursor or a large ligand, or was on Mo or a compound.", "A random 75 early fragments were searched again, about three times as hard and from another seed. In rev-vdW-DF2 that found a state over 0.1 eV lower (3% of a mean formation energy) in 6 of them, by at most 0.8 eV. The larger ones among them had had about 50 to 65 starts on PET-MAD, where later ones have 112."], "first_starts_that_became_something_else_on_PET-MAD": {"cyclo[C(CH3)CH2N]*": 5}, "formation_energy_eV": {"reaction": "3 CH4(g) + NH3(g) → CH3C(CH2)N* + 5 H2(g)", "rev-vdW-DF2": 1.69, "r²SCAN+rVV10": 2.04, "optB88-vdW": 1.64, "RPBE": 3.33, "range": "1.69 eV, 78% of their mean size (0.40 eV without RPBE)", "signs": "agree"}, "in_rev-vdW-DF2": {"bonded": "C to 1 Si and 1 Ta; C to 1 Ta; N to 1 Si and 2 Ta", "bonds_to_the_slab_Å": {"C1–Si(s)": [2.06], "C1–Ta(s)": [2.56], "C4–Ta(s)": [2.26], "N9–Si(s)": [1.83], "N9–Ta(s)": [2.17, 2.3]}, "own_bonds_Å": {"C1–H2": 1.11, "C1–H3": 1.1, "C1–C4": 1.51, "C4–C5": 1.5, "C5–H6": 1.11, "C5–H7": 1.1, "C5–H8": 1.1, "C4–N9": 1.39}, "bader_charge_e": -1.75, "bader_charges_e": {"C1": -0.59, "H2": 0.05, "H3": 0.05, "C4": 0.24, "C5": 0.03, "H6": 0.01, "H7": 0.02, "H8": 0.02, "N9": -1.59}, "work_function_eV": {"clean": 4.94, "with_it": 4.48}, "d_band_centre_of_the_bonded_atoms_when_clean_eV": 0.59, "largest_move_of_a_slab_atom_Å": 0.9, "wavenumbers_cm-1": "146 178 204 248 286 300 357 453 496 598 696 801 960 975 1030 1093 1170 1268 1341 1354 1415 1421 2805 2898 2976 3006 3024", "poses_and_their_eV_above_it_on_the_structures_mesh": [["C to 1 Si and 1 Ta; C to 1 Ta; N to 1 Si and 2 Ta", 0.0], ["C to 1 Si; C to 1 Ta; N to 1 Si and 2 Ta", 0.39], ["C to 1 Ta (×2); N to 1 Si and 2 Ta", 0.45]], "structure_Å": "C1 0.00 0.00 0.97; H2 -0.75 0.81 1.11; H3 0.73 -0.04 1.79; C4 -0.74 -1.31 0.90; C5 -0.69 -2.21 2.10; H6 -1.36 -1.82 2.89; H7 -1.01 -3.23 1.85; H8 0.33 -2.27 2.51; N9 -1.81 -1.37 0.03; Ta(s) 0.15 -1.39 -1.17; Si(s) 1.00 1.09 -0.46; Ta(s) -2.83 -0.28 -1.54; Si(s) -3.08 -2.68 -0.11"}, "notes_on_the_results": {"doubts": ["It moves an atom of the slab by 0.9 Å, so it doesn't simply lie on the face as that was cut."]}, "run_times": ["a search for a fragment's poses with the learned potential PET-MAD (96 atoms): 627 s on 16 vCPUs (Intel Xeon).", "relaxations with a learned potential, and not DFT (96 atoms): 11 s on one shared H100.", "rev-vdW-DF2 relaxation of a slab, 5 runs (87 to 96 atoms): 36 to 410 s each on 16 vCPUs (AMD EPYC, Intel Xeon).", "rev-vdW-DF2 single point on a slab, with a search for lower electronic states, 3 runs (87 to 96 atoms): 24 to 449 s each on 16 vCPUs (AMD EPYC, Intel Xeon).", "r²SCAN+rVV10 single point on a slab, with a search for lower electronic states, 2 runs (87 to 96 atoms): 135 to 236 s each on 16 vCPUs (AMD EPYC).", "optB88-vdW single point on a slab, with a search for lower electronic states, 2 runs (87 to 96 atoms): 43 to 116 s each on 16 vCPUs (AMD EPYC, Intel Xeon).", "RPBE single point on a slab, with a search for lower electronic states, 2 runs (87 to 96 atoms): 48 to 149 s each on 16 vCPUs (AMD EPYC, Intel Xeon).", "rev-vdW-DF2 force constants of an adsorbate by finite differences in the DFT code, 2 runs (96 atoms): 629 to 658 s each on 16 vCPUs (AMD EPYC)."]}